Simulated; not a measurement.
{"formula": "Zn4Se3S", "space_group": "R3m", "property": "vacancy", "of": {"defect": "Se vacancy", "site": ["Se", "3a", 0, 0, 0.5598], "charge": 0}, "method": {"name": "r²SCAN supercell, relaxed in a fixed cell", "program": "dft", "known_error": "In 25 pure metals the vacancy's energy was 0.3 eV from the measured one on average and up to 1.1 eV off, and five vacancies other than O's in compounds with a gap were 0.2 to 1.1 eV too low; no alloy or metallic compound was checked, and of magnetic compounds only two oxides, whose O vacancies were 0.3 and 0.9 eV too high."}, "notes": ["It is in a supercell of 64 atoms that repeats every 10.5 Å.", "In the compound the chemical potential of Se is at most its element's, and wherever it is lower, the vacancy costs less by as much.", "Only the neutral defect was calculated, though in a crystal with a gap a charged one may cost less.", "An element's sites are numbered in the order in which the structure lists them.", "The remaining notes are on the crystal's structure and ground state.", "The gap in r²SCAN is typically 20 to 30% too narrow, by our tests."], "values": {"formation_energy_with_its_atom_put_in_its_element_eV": 3.77, "the_same_with_no_atom_moved_eV": 4.54, "element_as": "trigonal Se (space group P3_121)", "change_of_net_moment_muB": 0.0}, "structure": {"cell": {"a": 3.957, "c": 38.791}, "sites": [["Zn", "3a", 0, 0, 0], ["Zn", "3a", 0, 0, 0.2482], ["Zn", "3a", 0, 0, 0.4966], ["Zn", "3a", 0, 0, 0.7448], ["Se", "3a", 0, 0, 0.3114], ["Se", "3a", 0, 0, 0.5598], ["Se", "3a", 0, 0, 0.8081], ["S", "3a", 0, 0, 0.0602]], "relaxed_in": "r²SCAN", "starting_structure": "a calculated one from the Alexandria database"}, "ground_state": {"method": "r²SCAN", "program": "dft", "energy_above_hull_meV_per_atom": 9, "magnetic_order": "none"}, "notes_on_the_results": {"notes": ["Of the sites that DFT relaxed, the cheapest is Se2.", "Relaxing moves the nearest atoms: 4 Zn by between 0.62 Å inwards and 0.49 Å outwards. The distances that shorten by 0.4 Å or more, to under 3.6 Å, are 2 Zn–Zn from 3.96 to 2.87 Å and 1 Zn–Zn from 3.96 to 2.99 Å.", "The crystal's gap in r²SCAN is 1.91 eV, and the vacancy leaves no level deep in it, and no free electrons or holes. Its filled levels lie in the valence band or near it, so any electrons that it frees lie that low, which doesn't rule out a deep donor.", "A learned potential (PET-OMat) gave DFT its first guesses. It also pushed the atoms around this vacancy to look for other minima, and the lowest that it reached in that way led DFT to a higher form. From the undistorted crystal, DFT reached the same energy. Also relaxed: Se3, 0.01 eV higher (its largest move is Zn's 0.66 Å and its shortest new contact is Zn–Zn at 2.88 Å); Se1 from its first guess, 0.05 eV higher (its largest move is Zn's 0.65 Å and its shortest new contact is Zn–Zn at 2.88 Å); Se2 from a pushed guess, 0.05 eV higher (its largest move is Zn's 0.67 Å and its shortest new contact is Zn–Zn at 2.82 Å); Se1 from a pushed guess, 0.14 eV higher."]}, "run_times": {"this_property": ["The learned potential PET-OMat, relaxations of a supercell with a vacancy (63 atoms, 3 defect positions): 53 s on 16 vCPUs (AMD EPYC).", "r²SCAN relaxation in a fixed cell, 7 runs (6 k-points): from 1.8 min (63 atoms, 5 steps) to 5.7 min (63 atoms, 4 steps) on 4 vCPUs, summing to 20 min.", "r²SCAN relaxation in a fixed cell (63 atoms, 6 k-points, 4 steps): 4 s on one H100 GPU.", "r²SCAN relaxation in a fixed cell (63 atoms, 6 k-points, 4 steps): 40 s on 16 vCPUs (AMD EPYC).", "r²SCAN single point, 25 runs: from 12 s (8 atoms, 48 k-points) to 7.7 min (63 atoms, 6 k-points, spin-polarised) on 4 vCPUs, summing to 69 min.", "r²SCAN single point (63 atoms, 6 k-points, spin-polarised): 55 s on 16 vCPUs (AMD EPYC).", "Together these used 6.6 vCPU-hours and 4 s of an H100.", "Its runs, timed or not, include those on the perfect crystal, but not any shared ones behind its element's energy."]}}